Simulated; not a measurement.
{"formula": "K2Zr(BO3)2", "space_group": "R-3m", "property": "point defect", "of": {"defect": "interstitial O"}, "method": {"name": "HSE06 supercell at one k-point, with the atoms held where r²SCAN left them after a search in PBEsol, and corrected for its size", "program": "VASP 6.6.1, with our DFT code for the band gap and the permittivities, and pydefect 0.10.1 for the correction"}, "notes": ["Charges from +2 to −2 were calculated, in a supercell of 66 atoms whose images lie 10.0 Å apart. There, at one mean-value k-point, away from Γ, VASP relaxed 17 defect structures with PBEsol, and then, with r²SCAN, the best at each charge that the defect held. A relaxation stops, often at its first step in the second functional, once it is predicted to gain under 4 meV more in the first or 8 meV in the second, and that gain is counted. One that runs out of steps may have up to 50 meV left. The size correction (after Kumagai and Oba) uses a static permittivity of 7.7 to 9.7 by axis.", "Only its likeliest places were calculated, so a lower one may have been missed. Only the nearest neighbours are listed, so longer bonds may be left out.", "The remaining notes are on the crystal's structure and ground state.", "The gap in r²SCAN is typically 20 to 30% too narrow, by our tests."], "caution": "Some of these results are doubtful; see the notes after them.", "structure": {"cell": {"a": 5.297, "c": 17.456}, "sites": [["K", "6c", 0, 0, 0.21], ["Zr", "3a", 0, 0, 0], ["B", "6c", 0, 0, 0.404], ["O", "18h", 0.15, 0.85, 0.5955]], "relaxed_in": "r²SCAN", "starting_structure": "a measured one from the Crystallography Open Database"}, "values": {"host_band_gap_eV": 5.3, "stable_charges": [0, -2], "transition_levels": [{"charges": "0/-2", "above_valence_band_eV": 2.48, "below_conduction_band_eV": 2.82}]}, "ground_state": {"method": "r²SCAN", "program": "our DFT code", "energy_above_hull_meV_per_atom": 0, "magnetic_order": "none"}, "notes_on_the_results": {"notes": ["VASP then ran HSE06 on four of the defect's structures and on the perfect cell, with the atoms held. Those are the states that were stable in r²SCAN or might become so, and the hybrid hasn't tested any other charge. The valence-band top is the perfect cell's highest level, moved by r²SCAN's step from its k-point to the true top, and the gap of 5.3 eV is HSE06's by our DFT code.", "As the Fermi level rises through the gap, the defect's charge goes from 0 to −2. (0/−2) lies 2.48 eV above the valence-band top and 2.82 eV below the conduction-band bottom. It takes more than one electron at once (negative U), and there the charge −1 lies 0.37 eV higher. No positive state was found to be stable in the gap (though the crossing (+1/0) lies only 0.03 eV inside the valence band).", "Counting from the valence-band top, the study from r²SCAN's energies, in the same gap, has (+1/0) at 0.21 eV; (0/−2) at 2.34 eV.", "At a charge of −2, it has 1 B at 1.42 Å and 1 Zr at 2.03 Å. At a charge of 0, it has 1 O at 1.46 Å.", "At a charge of +1, HSE06 leaves a force of 1.4 eV/Å, net of any in the perfect cell, on an atom of a localised state that misses being stable by 0.03 eV, so that state might gain up to some tenths of an eV by relaxing.", "HSE06 often makes so wide a gap too narrow, by a few tenths of an eV or, in the widest, by over 2 eV, so levels may lie further from one edge or both than is given, and one just inside the true gap may be missed."], "on_the_method": {"known_error": "This sort of defect wasn't checked systematically, but donors' levels deeper than 0.1 eV were 0.3 eV from measured ones on average, and anion vacancies' 0.5 eV."}}, "run_times": {"this_property": ["Our DFT code, r²SCAN single point (11 atoms, 108 k-points): 6 s on 4 vCPUs (Intel Xeon).", "Our DFT code, HSE06 single point with band energies (11 atoms, 50 k-points, bands at 1 k-point): 9 s on 16 vCPUs (AMD EPYC).", "Our DFT code, r²SCAN single point with band energies (11 atoms, 196 k-points, bands at 4 k-points): 6 s on 4 vCPUs (Intel Xeon).", "Our DFT code, r²SCAN DFPT Γ-point phonons, permittivity and Born charges with their ground state (11 atoms, 108 k-points, further k-points of its own for the field's response): 14 s on 16 vCPUs (Intel Xeon).", "pydefect, finite-size charge corrections, 19 runs: 2 to 3 s each on 4 vCPUs (AMD EPYC), summing to 44 s.", "Its runs, timed or not, include those on the perfect crystal, and the semilocal search for the defect's structures."]}}